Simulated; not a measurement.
{"formula": "Rb2PtI2Br4", "space_group": "I4/mmm", "property": "spin–orbit splittings at the band edges", "method": {"name": "r²SCAN with spin–orbit coupling", "program": "dft", "known_error": "In our tests on 11 semiconductors with no atom heavier than tellurium, r²SCAN's split-off energies were typically 5% under the measured ones (in Carrier and Wei, arXiv:cond-mat/0403409), while its gaps are usually too narrow, and its spin splittings have had only one test against measurement (Sakano et al., arXiv:1205.3005)."}, "notes": ["The bands, and so the gap, were made self-consistent with spin–orbit coupling, with no atom moved.", "The crystal has an inversion, which with time reversal keeps every level twofold, so no band's spins are split.", "Coordinates of k are in the reciprocal axes of the conventional cell.", "The remaining notes are on the crystal's structure and ground state.", "With spin–orbit coupling a gap in r²SCAN+rVV10 is usually too narrow, so it needn't be nearer the real one than the gap without."], "caution": "The crystal's structure or ground state is in some doubt; see the notes after the results.", "structure": {"cell": {"a": 7.596, "c": 10.505}, "sites": [["Rb", "4d", 0, 0.5, 0.25], ["Pt", "2a", 0, 0, 0], ["I", "4e", 0, 0, 0.2546], ["Br", "8h", 0.2317, 0.2317, 0]], "relaxed_in": "r²SCAN+rVV10", "starting_structure": "a calculated one from the Alexandria database"}, "values": {"r²SCAN_gap_without_the_coupling_eV": 0.78, "r²SCAN_gap_with_the_coupling_eV": 0.62, "valence_top_at": "Γ", "conduction_bottom_at": "zone-boundary point k = (0, 0, 1)", "valence_spin_splitting_meV": 0, "valence_spin_splitting_coefficient_α_eV_Å": 0, "conduction_spin_splitting_meV": 0, "conduction_spin_splitting_coefficient_α_eV_Å": 0}, "ground_state": {"method": "r²SCAN+rVV10", "program": "dft", "energy_above_hull_meV_per_atom": 9, "magnetic_order": "none"}, "notes_on_the_results": {"notes": ["Without the coupling, neither edge is a threefold level that lies clear of the other bands, so no split-off energy is given.", "The remaining notes are on the crystal's structure and ground state.", "In our tests on compounds of Rh, Ir, Pd, Pt or Au with oxygen or a halogen, so narrow a gap in r²SCAN+rVV10 was typically 45 to 65% narrower than HSE06's, which may itself be too wide."]}, "run_times": {"this_property": ["r²SCAN single point, 2 runs (9 atoms): 6 s (3×3×3 k-mesh) and 12 s (5×5×5 k-mesh) on 4 vCPUs (Intel Xeon).", "r²SCAN single point with band energies, 3 runs (9 atoms, 75 k-points): from 13 s (bands at 25 k-points) to 21 s (bands at 60 k-points) on 4 vCPUs (Intel Xeon), summing to 48 s.", "r²SCAN+SOC single point with band energies (9 atoms, 75 k-points, with a search for the band edges over many further k-points): 17 s on 16 vCPUs (Intel Xeon).", "Together these used 8.9 vCPU-minutes."]}}